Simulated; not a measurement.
{"formula": "InGa4Sb5", "space_group": "R3m", "property": "infrared spectrum", "method": {"name": "r²SCAN+rVV10, from the harmonic vibrations at Γ and the Born charges, with the response to a field in r²SCAN", "program": "dft", "known_error": "In our tests of r²SCAN on 200 measured infrared and Raman lines of 41 crystals, half of the frequencies were within 1.6% and nine in ten within 7%, soft ones worst, but no intensity was compared with a measurement."}, "notes": ["By symmetry, the optical modes are 9A1 + 9E, seen in both Raman and infrared spectra.", "Only a few kinds of bond are examined in naming a mode's motion, so it may also stretch others.", "The lines are at their harmonic, transverse frequencies. Stability away from Γ wasn't calculated. Intensities are areas, averaged over directions and for a mole of the formula as it's written. A relative one has the largest as 100. Brackets give the direction of the field that is absorbed. Only the main shares of the kinetic energy are given.", "The remaining notes are on the crystal's structure and ground state.", "With spin–orbit coupling a gap in r²SCAN+rVV10 is usually too narrow, so it needn't be nearer the real one than the gap without."], "caution": "Some of these results are doubtful; see the notes after them.", "structure": {"cell": {"a": 4.373, "c": 53.734}, "sites": [["In", "3a", 0, 0, 0], ["Ga", "3a", 0, 0, 0.1988], ["Ga", "3a", 0, 0, 0.4017], ["Ga", "3a", 0, 0, 0.5973], ["Ga", "3a", 0, 0, 0.8002], ["Sb", "3a", 0, 0, 0.0523], ["Sb", "3a", 0, 0, 0.248], ["Sb", "3a", 0, 0, 0.4509], ["Sb", "3a", 0, 0, 0.6463], ["Sb", "3a", 0, 0, 0.8495]], "relaxed_in": "r²SCAN+rVV10", "starting_structure": "a calculated one from the Materials Project"}, "values": {"infrared_active_lines": 18, "strongest_line_cm-1": null}, "ground_state": {"method": "r²SCAN+rVV10", "program": "dft", "energy_above_hull_meV_per_atom": 15, "magnetic_order": "none"}, "notes_on_the_results": {"notes": ["In r²SCAN+rVV10 the least direct gap is only 0.13 eV, under our limit of 0.3 eV, below which the response to a field may not be converged. So the spectrum's numbers are only as calculated, and none but the number of lines counts as a value.", "The Born charges, as means over directions and each element's atoms, are 2.09 for In, 1.78 for Ga and −1.84 for Sb. A line's dipole needn't follow from the mean Born charges, since their principal values run from −2.51 to −1.59 for Sb.", "Spin–orbit coupling closes the gap in r²SCAN+rVV10, so these values, which leave it out, may be far off.", "The remaining notes are on the crystal's structure and ground state.", "In r²SCAN+rVV10, a gap as narrow as this crystal's is often half the real one, or less."]}, "run_times": {"this_property": ["r²SCAN+rVV10 finite-difference Γ-point phonons with their ground state (10 atoms, 169 k-points): 87 s on 16 vCPUs (AMD EPYC).", "r²SCAN DFPT permittivity and Born charges with their ground state (10 atoms, 169 k-points, 361-point k-mesh for the density and further k-points of its own for the field's response): 4.3 min on 16 vCPUs (AMD EPYC).", "Together these used 93 vCPU-minutes."]}}